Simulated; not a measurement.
{"material": "amorphous Sb₇Se₉₃", "family": "infrared chalcogenide glasses", "design": {"base": "Se", "second": "Sb", "second_percent": 7, "third": null, "third_percent": 0, "fourth": null, "fourth_percent": 0}, "nominal_atomic_percent": {"Sb": 7.0, "Se": 93.0}, "method": "One cell of this glass. A learned potential (a NEP) made a melt of about 101 atoms at 1400 K. The DFT code then cooled it on r²SCAN+rVV10's own forces, from 1200 to 300 K at 14 K/ps under 0.3 GPa, at Γ, with large-core PAW datasets, a cutoff of 300 eV, a smearing of 0.15 eV, steps of 10 fs and a loose convergence of the electrons. It then relaxed the atoms and the volume at 0 K, with its usual datasets. One cell's values scatter about the glass's. The load was chosen to bring six trial glasses near their measured densities when a learned potential cooled them. So fast a quench leaves more disorder than a real glass has, and the composition may really crystallise or unmix. The DFT code calculated the cells in r²SCAN+rVV10 at Γ, without spin. A cell counts as relaxed if no force is over 0.15 eV/Å. A learned potential proposes how the ions follow a strain or a field, and directions in which it slides are pinned. That can leave one cell's modulus a fifth too high. The moduli are Voigt's averages, an upper bound. Neighbours are counted within 0.4 Å of the sum of their covalent radii but not across four-membered rings, and their means are over the atoms. The mean bond length averages each kind of bond's median. The formation energy is from the elements' crystals, in the same build and at the same cutoff but on their own k-meshes, with no correction. The electrons' responses are plain r²SCAN's. ε∞ and the Born charges are by perturbation theory, on a shifted 2×2×2 mesh. The spectrum is the DFT code's, of independent electrons on a 2×2×2 mesh, with the empty bands raised by HSE06's shift. Tauc's line is fitted where α is 100,000 to 400,000 per cm. The index is at 1550 nm, from that spectrum alone. The index leaves out the defects' absorption, below the Tauc gap or under 0.25 eV in r²SCAN. From that cut up to the foot of the range of Tauc's fit, or to 0.2 eV above the cut if that is higher, ε₂ is capped by a curve of Tauc's form, (1 − cut/E)², which is scaled to meet the spectrum there, so that ε₂ falls to zero with no step. That shape is a choice. The cut, and the share of ε₂ that the cap keeps, are the whole glass's. A nearly gapless cell's index can be a fifth from the others'. In plain r²SCAN this cell's gap is 1.34 eV at Γ, but 1.25 eV on the spectrum's mesh, so a gap at Γ overstates its band gap.", "check_against_measurements": "None of these values has been checked against measurements.", "atoms_in_the_cell": {"Sb": 8, "Se": 96}, "density_g_per_cm3": 4.269, "youngs_modulus_gpa": null, "mean_coordination": 2.077, "mean_bond_length_angstrom": 2.414, "formation_energy_ev_per_atom": 0.032, "static_dielectric_constant": 8.69, "refractive_index": 2.595, "tauc_gap_ev": null, "bulk_modulus_gpa": null, "shear_modulus_gpa": null, "electronic_dielectric_constant": 7.072, "hse06_gap_between_levels_at_gamma_ev": 1.892, "failures": [], "structure_relaxed_by_dft": {"cubic_cell_side_angstrom": 14.93, "positions_angstrom": {"Sb": [[12.058, 3.954, 3.089], [2.856, 8.403, 5.811], [14.476, 12.647, 8.066], [1.031, 4.198, 12.657], [2.313, 8.571, 0.283], [2.63, 14.211, 3.983], [6.467, 7.927, 2.07], [7.804, 2.665, 3.398]], "Se": [[14.915, 7.288, 0.355], [0.534, 7.935, 8.295], [11.262, 13.065, 3.29], [10.189, 13.095, 10.086], [1.215, 11.503, 6.387], [1.436, 10.757, 1.43], [14.088, 2.732, 5.813], [4.161, 13.207, 9.667], [5.314, 2.714, 12.536], [8.144, 5.18, 11.983], [5.733, 8.3, 11.072], [6.92, 9.532, 7.366], [11.355, 8.366, 11.749], [8.217, 11.287, 4.717], [9.886, 5.575, 10.429], [0.705, 11.855, 10.323], [12.89, 4.582, 0.044], [5.671, 11.944, 10.959], [6.591, 7.262, 14.491], [12.105, 12.676, 13.236], [3.611, 6.26, 7.159], [2.004, 4.537, 6.811], [8.655, 5.883, 4.93], [13.172, 9.538, 12.723], [2.875, 10.91, 3.272], [8.766, 4.333, 8.699], [14.387, 6.226, 12.268], [4.891, 11.739, 2.331], [8.099, 7.848, 8.325], [12.37, 12.869, 10.892], [11.947, 14.855, 14.073], [2.065, 8.313, 11.366], [1.807, 9.946, 13.057], [9.589, 0.294, 14.024], [0.078, 13.748, 3.853], [8.899, 7.681, 14.005], [7.061, 13.604, 11.875], [11.34, 5.063, 6.241], [13.497, 10.045, 3.867], [11.192, 1.808, 4.406], [2.455, 13.977, 0.081], [8.962, 8.59, 2.419], [0.093, 13.833, 0.101], [6.538, 2.364, 1.172], [13.49, 1.007, 8.588], [3.323, 1.499, 12.337], [9.165, 1.883, 12.414], [2.911, 13.131, 6.374], [7.005, 13.691, 0.708], [5.721, 2.665, 9.131], [13.733, 5.208, 10.2], [6.391, 6.687, 9.537], [2.977, 7.543, 3.34], [2.799, 1.335, 14.682], [6.369, 6.216, 5.592], [3.08, 5.232, 13.953], [6.465, 2.413, 6.894], [14.912, 3.334, 14.899], [2.55, 1.578, 5.236], [14.584, 0.215, 2.0], [6.126, 8.494, 5.241], [12.479, 11.382, 2.215], [3.546, 1.799, 8.968], [3.289, 3.927, 2.402], [7.114, 13.64, 7.525], [6.449, 12.626, 5.506], [13.825, 1.522, 10.906], [14.555, 3.159, 3.529], [3.8, 9.217, 10.077], [5.785, 0.275, 1.992], [13.706, 9.352, 8.891], [5.543, 10.039, 0.832], [8.691, 5.029, 2.724], [11.449, 2.842, 0.839], [5.784, 14.38, 13.655], [0.332, 7.864, 5.932], [8.14, 0.763, 7.06], [4.267, 2.788, 4.232], [9.058, 12.394, 2.832], [0.586, 0.063, 7.839], [2.034, 3.62, 8.968], [9.6, 10.883, 9.533], [9.414, 9.709, 11.568], [2.224, 13.505, 10.957], [4.549, 4.92, 12.156], [9.29, 9.6, 0.336], [10.918, 9.188, 6.379], [13.332, 8.997, 0.077], [13.632, 4.804, 6.808], [11.936, 8.381, 4.415], [1.785, 5.479, 3.296], [9.209, 3.967, 13.66], [12.421, 3.367, 10.949], [9.748, 1.116, 2.683], [11.879, 8.034, 8.158], [10.372, 3.26, 7.456]]}}, "notes_on_the_results": {"why_null": "Values of tauc_gap_ev that aren't known to be sound are left out. Values of youngs_modulus_gpa, bulk_modulus_gpa and shear_modulus_gpa that aren't known to be sound are left out."}, "run_times": ["melt and quench on a learned NEP in LAMMPS, and an anneal on PET-MAD-S 1.6, of which only 4 hot melts are used here, 6 runs (98 to 104 atoms): 976 to 1,473 s each on 4 vCPUs (AMD EPYC).", "r²SCAN+rVV10 dynamics in the DFT code, for one of a quench's four stages, 16 runs (98 to 104 atoms): 144 to 265 s each on one H200.", "r²SCAN+rVV10 relaxation, 4 runs (98 to 104 atoms): 210 to 493 s each on 8 vCPUs (AMD EPYC).", "r²SCAN optical spectrum and HSE06 levels in the DFT code, 4 runs (98 to 104 atoms): 181 to 255 s each on 16 vCPUs (AMD EPYC).", "r²SCAN+rVV10 elastic constants in the DFT code, with the ions' moves proposed by the learned potential PET-MAD-S 1.6, 4 runs (98 to 104 atoms): 162 to 591 s each on 16 vCPUs (AMD EPYC, Intel Xeon).", "r²SCAN response to a field in the DFT code, 4 runs (98 to 104 atoms): 392 to 1,361 s each on 16 vCPUs (AMD EPYC, Intel Xeon).", "r²SCAN+rVV10 force constants in the DFT code, along moves proposed by the learned potential PET-MAD-S 1.6, 4 runs (98 to 104 atoms): 170 to 296 s each on 16 vCPUs (AMD EPYC, Intel Xeon)."]}